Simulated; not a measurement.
{"formula": "Rb2CaP2O6", "space_group": "R-3m", "property": "electric field gradients and quadrupole couplings", "method": {"name": "r²SCAN", "program": "dft", "known_error": "In our tests on 74 crystals, 83 quadrupole couplings of various elements lay typically 10% from the measured ones, and within 25% four times in five, though small ones can be far off."}, "notes": ["The gradients are for atoms at rest. Vzz is the tensor's principal value of largest size. A coupling is the size of eQVzz/h, for the isotope's tabulated quadrupole moment Q (Stone, IAEA, INDC(NDS)-0833, 2021).", "The remaining notes are on the crystal's structure and ground state.", "The gap in r²SCAN is typically 20 to 30% too narrow, by our tests."], "values": {"sites": {"Rb": {"Vzz_1e21_V_per_m2": 4.71, "asymmetry": 0.0, "Vzz_axis": "along c", "isotope": "87Rb", "quadrupole_coupling_size_MHz": 15.2, "highest_NQR_line_MHz": 7.6}, "Ca": {"Vzz_1e21_V_per_m2": 1.1, "asymmetry": 0.0, "isotope": "43Ca", "quadrupole_coupling_size_MHz": 1.08, "highest_NQR_line_MHz": 0.232}, "P": {"Vzz_1e21_V_per_m2": -0.81, "asymmetry": 0.0}, "O": {"Vzz_1e21_V_per_m2": 7.61, "asymmetry": 0.26, "isotope": "17O", "quadrupole_coupling_size_MHz": 4.71, "highest_NQR_line_MHz": 1.4}}}, "structure": {"cell": {"a": 5.883, "c": 17.136}, "sites": [["Rb", "6c", 0, 0, 0.2281], ["Ca", "3a", 0, 0, 0], ["P", "6c", 0, 0, 0.4362], ["O", "18h", 0.1445, 0.8555, 0.5889]], "relaxed_in": "r²SCAN", "starting_structure": "a calculated one from the Alexandria database"}, "ground_state": {"method": "r²SCAN", "program": "dft", "energy_above_hull_meV_per_atom": 0, "magnetic_order": "none"}, "run_times": {"this_property": ["r²SCAN single point with electric field gradients (11 atoms, 245 k-points): 9 s on 4 vCPUs (Intel Xeon)."]}}